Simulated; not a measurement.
{"formula": "Hf2ZrNi4Bi2Sb2", "space_group": "I-42m", "property": "orbital make-up of the electronic states", "method": {"name": "r²SCAN, with Löwdin's projections of the states", "program": "our DFT code", "known_error": "In our tests on 61 crystals, our DFT code and VASP agreed within 0.05 eV on a centre and 1 point on a share nine times in ten, but another choice of orbitals often changes a share by 10 to 60% of itself, and typically moves a centre by 0.1 eV, or by 0.3 for an early metal's d and 0.7 for a metal's p."}, "notes": ["Our DFT code projects the states on free atoms' orbitals, made orthogonal by Löwdin's method, and our own script averages over energy, so counts and shares are approximate.", "A shell's centre is the mean energy of the middle 80% of its filled states, over all its element's atoms, and its marks are the means around their 10% and 90% points. Its count includes its share of the bonds, so a formally empty shell has one too.", "The shares of the highest filled and the lowest empty state are means over any states that are degenerate with them. Those within 0.3 eV can differ, since a flatter band nearby can outweigh that state.", "The rest of the states lies in shells that aren't named, such as most elements' outer s, or in no orbital, as between the atoms. Most metals' empty p shells aren't projected on, so their neighbours' counts and shares take in part of that weight.", "These states are calculated without spin–orbit coupling, which would split Bi 6p, Hf 5d and Sb 5p.", "The remaining notes are on the crystal's structure and ground state.", "Without spin–orbit coupling, the gap in r²SCAN of a compound of Pb, Bi or Po can be far wider than the real one, as it is in PbTe and Bi₂Te₃."], "structure": {"cell": {"a": 6.101, "c": 12.155}, "sites": [["Hf", "4d", 0, 0.5, 0.25], ["Zr", "2a", 0, 0, 0], ["Ni", "8i", 0.2383, 0.2383, 0.1342], ["Bi", "4c", 0, 0.5, 0], ["Sb", "4e", 0, 0, 0.2621]], "relaxed_in": "r²SCAN", "starting_structure": "a calculated one from the Open Quantum Materials Database"}, "values": {"filled_shells": {"Hf 5d": {"electrons_per_atom": 3.2, "centre_eV": -2.62, "lower_mark_eV": -6.8, "upper_mark_eV": -0.6}, "Zr 4d": {"electrons_per_atom": 3.2, "centre_eV": -2.24, "lower_mark_eV": -5.8, "upper_mark_eV": -0.5}, "Ni 3d": {"electrons_per_atom": 8.9, "centre_eV": -2.1, "lower_mark_eV": -3.4, "upper_mark_eV": -1.1}, "Bi 6s": {"electrons_per_atom": 1.6, "centre_eV": -11.3, "lower_mark_eV": -11.8, "upper_mark_eV": -8.6}, "Bi 6p": {"electrons_per_atom": 3.7, "centre_eV": -2.91, "lower_mark_eV": -5.1, "upper_mark_eV": -0.8}, "Sb 5s": {"electrons_per_atom": 1.5, "centre_eV": -10.12, "lower_mark_eV": -10.7, "upper_mark_eV": -6.7}, "Sb 5p": {"electrons_per_atom": 3.7, "centre_eV": -3.55, "lower_mark_eV": -5.5, "upper_mark_eV": -0.9}}, "shares_within_0.3_eV_of_the_valence_band_top_percent": {"Hf 5d": 36, "Bi 6p": 26, "Ni 3d": 14, "Zr 4d": 12, "Sb 5p": 3, "the rest": 8}, "shares_within_0.3_eV_of_the_conduction_band_bottom_percent": {"Ni 3d": 36, "Hf 5d": 26, "Zr 4d": 14, "Sb 5p": 10, "Bi 6p": 7, "Bi 6s": 1, "the rest": 6}, "shares_of_the_highest_filled_state_percent": {"Bi 6p": 41, "Hf 5d": 38, "Ni 3d": 11, "Zr 4d": 1, "the rest": 9}, "shares_of_the_lowest_empty_state_percent": {"Ni 3d": 46, "Hf 5d": 28, "Sb 5p": 14, "Bi 6s": 4, "Zr 4d": 1, "Sb 5s": 1, "the rest": 7}}, "ground_state": {"method": "r²SCAN", "program": "our DFT code", "energy_above_hull_meV_per_atom": 0, "magnetic_order": "none"}, "notes_on_the_results": {"notes": ["Energies are from the valence-band top, and states are counted down to −12 eV, or −17 for Hf 5d, Zr 4d, Bi 6s, Bi 6p, Sb 5s and Sb 5p. A shell may have gaps between its marks, so its centre is a mean and needn't be a level. Weight in a distant band can pull a mark far out, and the centre too."]}, "run_times": {"this_property": ["Our DFT code, r²SCAN single point with density of states (11 atoms, 6×6×6 k-mesh, 10×10×10 k-mesh for the density of states): 43 s on 16 vCPUs (AMD EPYC)."]}}